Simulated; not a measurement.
{"formula": "VAsO2", "space_group": "C2/m", "property": "orbital make-up of the electronic states", "method": {"name": "r²SCAN+U (U = 1 eV on V), with Löwdin's projections of the states", "program": "our DFT code", "known_error": "In our tests on eleven compounds of Cr to Ni, VASP's U, which acts on other orbitals than our DFT code's, gave the d states 1 to 9 points more of the valence edge, in one made the lowest empty state another band's, and moved the d states' centre up by up to 0.4 eV and the anion's p down by up to 0.6 in the five where those were compared, while another choice of orbitals often changes a share by 10 to 60% of itself."}, "notes": ["Our DFT code projects the states on free atoms' orbitals, made orthogonal by Löwdin's method, and our own script averages over energy, so counts and shares are approximate.", "A shell's centre is the mean energy of the middle 80% of its filled states, over all its element's atoms, and its marks are the means around their 10% and 90% points. Its count includes its share of the bonds, so a formally empty shell has one too.", "What a shell has below the lowest energy that is counted, as in the 2s bands of N, O and F, is left out, so its count can be short.", "Energies are from the Fermi level, and states are counted down to −12 eV, or −17 for As 4s. A shell may have gaps between its marks, so its centre is a mean and needn't be a level. Weight in a distant band can pull a mark far out, and the centre too.", "The U lowers the filled states of the shell that it acts on and raises the empty ones, so these figures depend on its size.", "Densities of states are of both spins, and are converged to about 5%, except beside narrow peaks and in dips. Those at the Fermi level are averaged over about 0.1 eV, so beside a steep edge they take in its tail.", "The rest of the states lies in shells that aren't named, such as most elements' outer s, or in no orbital, as between the atoms. Most metals' empty p shells aren't projected on, so their neighbours' counts and shares take in part of that weight.", "The remaining notes are on the crystal's structure and ground state.", "r²SCAN+U can choose the wrong magnetic order, or give one to a crystal that really has none.", "With a U, an order of the d orbitals can distort a crystal far more than it really does."], "caution": "The crystal's structure or ground state is in some doubt; see the notes after the results.", "values": {"filled_shells": {"V 3d": {"electrons_per_atom": 3.1, "centre_eV": -3.12, "lower_mark_eV": -6.8, "upper_mark_eV": -0.9}, "As 4s": {"electrons_per_atom": 1.8, "centre_eV": -10.24, "lower_mark_eV": -13.1, "upper_mark_eV": -2.9}, "As 4p": {"electrons_per_atom": 2.4, "centre_eV": -4.12, "lower_mark_eV": -7.8, "upper_mark_eV": -0.7}, "O 2p": {"electrons_per_atom": 4.9, "centre_eV": -5.43, "lower_mark_eV": -7.4, "upper_mark_eV": -3.3}}, "states_at_the_fermi_level_per_eV_per_atom": 0.24, "mean_states_per_eV_per_atom_in_ranges_from_the_fermi_level": {"−1.5 to 0 eV": 0.42, "−0.3 to 0 eV": 0.15, "0 to 0.3 eV": 0.32, "0 to 1.5 eV": 0.31}, "shares_at_the_fermi_level_percent": {"V 3d": 46, "As 4p": 39, "O 2p": 8, "As 4s": 4, "the rest": 3}, "states_at_the_fermi_level_per_eV_per_atom_of_its_element": {"V 3d": 0.43, "As 4s": 0.041, "As 4p": 0.37, "O 2p": 0.037}}, "structure": {"cell": {"a": 5.253, "b": 2.967, "c": 6.52, "beta": 104.53}, "sites": [["V", "2a", 0, 0, 0], ["As", "2d", 0, 0.5, 0.5], ["O", "4i", 0.3916, 0, 0.166]], "relaxed_in": "r²SCAN+U (U = 1 eV on V)", "starting_structure": "a calculated one from the Alexandria database"}, "ground_state": {"method": "r²SCAN+U", "program": "our DFT code", "energy_above_hull_meV_per_atom": 218, "magnetic_order": "antiferromagnetic"}, "notes_on_the_results": {"notes": ["Within 1.5 eV of the Fermi level the density of states, per eV and atom and averaged over about 0.1 eV, is highest (0.92) at −1.05 eV. It stays above half of that from −1.48 to −0.83 eV. Within 1.5 eV of the Fermi level it is lowest (0.12) at −0.30 eV.", "The remaining notes are on the crystal's structure and ground state.", "The crystal's relaxation began in space group R-3m with 4 atoms in the primitive cell, and didn't keep that symmetry.", "The electrons with a U may settle in several states, and this is the lowest that a search found in this cell.", "The crystal comes out as a metal with its U, which suits insulators: a U favours moments, and an order of charges or orbitals that would open a gap can be missed."]}, "run_times": {"this_property": ["Our DFT code, r²SCAN+U single point with density of states (16 atoms, 1,008 k-points, 6,292-point k-mesh for the density of states, spin-polarised): 3.1 min on 16 vCPUs (AMD EPYC)."]}}